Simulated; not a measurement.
{"formula": "AuAlTe2", "space_group": "P4_2/m", "property": "point defect", "of": {"defect": "Te vacancy"}, "method": {"name": "DD-RSH-CAM supercell at one k-point, with the atoms held where r²SCAN+rVV10 left them after a search in PBEsol, and corrected for its size", "program": "VASP 6.6.1, with our DFT code for the band gap and the permittivities, and pydefect 0.10.1 for the correction", "known_error": "Seven anion vacancies' levels were 0.2 eV from measured ones on average."}, "notes": ["Charges from +2 to 0 were calculated, in a supercell of 48 atoms whose images lie 11.1 Å apart. There, at one mean-value k-point, away from Γ, VASP relaxed nine defect structures with PBEsol, and then, with r²SCAN+rVV10, the best at each charge that the defect held. A relaxation stops, often at its first step in the second functional, once it is predicted to gain under 4 meV more in the first or 8 meV in the second, and that gain is counted. One that runs out of steps may have up to 50 meV left. The size correction (after Kumagai and Oba) uses a static permittivity of 7.0 to 8.6 by axis.", "Only the nearest neighbours are listed, so longer bonds may be left out.", "The remaining notes are on the crystal's structure and ground state.", "The gap in r²SCAN+rVV10 is typically 20 to 30% too narrow, by our tests."], "caution": "Some of these results are doubtful; see the notes after them.", "structure": {"cell": {"a": 6.32, "c": 6.654}, "sites": [["Au", "2c", 0, 0.5, 0], ["Al", "2e", 0, 0, 0.25], ["Te", "4j", 0.2675, 0.19, 0]], "relaxed_in": "r²SCAN+rVV10", "starting_structure": "a calculated one from the Alexandria database"}, "values": {"host_band_gap_eV": 2.81, "stable_charges": [2, 0], "further_charges_may_be_stable": true, "transition_levels": [{"charges": "+2/0", "above_valence_band_eV": 0.46, "below_conduction_band_eV": 2.35}]}, "ground_state": {"method": "r²SCAN+rVV10", "program": "our DFT code", "energy_above_hull_meV_per_atom": 64, "magnetic_order": "none"}, "notes_on_the_results": {"notes": ["VASP then ran DD-RSH-CAM on four of the defect's structures and on the perfect cell, with the atoms held. Those are the states that were stable in r²SCAN or might become so, and the hybrid hasn't tested any other charge. The valence-band top is the perfect cell's highest level, moved by r²SCAN's step from its k-point to the true top, and the gap of 2.8 eV is DD-RSH-CAM's by our DFT code. These values leave out spin–orbit coupling, which narrows the ground state's gap by 0.07 eV. DD-RSH-CAM's share of exact exchange falls from 100% at short range to 16% at long range, which is the inverse of the crystal's electronic permittivity, and is half way between at 0.4 Å. Where a band edge is made of d levels whose shell isn't full, DD-RSH-CAM's gap can be far too wide: by 1 to 3 eV in the monoxides from MnO to NiO (Liu et al., 2020, J. Phys.: Condens. Matter 32, 015502). In our tests it is 0.7 eV too wide in TiO₂, whose shell is empty, and in LiCoO₂, whose cobalt has no moment, it is 6.5 eV where HSE06 gives 4.2.", "As the Fermi level rises through the gap, the defect's charge goes from +2 to 0. (+2/0) lies 0.46 eV above the valence-band top and 2.35 eV below the conduction-band bottom. It takes more than one electron at once (negative U), and there the charge +1 lies 0.12 eV higher. No negative state was found to be stable in the gap.", "Counting from the valence-band top, the study from r²SCAN+rVV10's energies, in HSE06's gap of 2.4 eV, has (+2/0) at 0.27 eV. That puts (+2/0) 2.15 eV below HSE06's conduction-band bottom.", "At a charge of +2, one Au atom nearby moves 1.9 Å, and then has 1 Al at 2.56 Å and 2 Te at 2.63 Å. At a charge of 0, one Au atom nearby moves 1.2 Å, and then has 2 Al at 2.45 Å and 1 Te at 2.77 Å.", "No run was made at a negative charge, since the search stops where PBEsol shows no level of the defect's own for more electrons, so such a state isn't ruled out.", "The remaining notes are on the crystal's structure and ground state.", "Another structure of this formula, one from OQMD in space group Ibam, lies 56 meV per atom below the crystal."]}, "run_times": {"this_property": ["Our DFT code, r²SCAN DFPT permittivity and Born charges with their ground state (8 atoms, 54 k-points, further k-points of its own for the field's response): 19 s on 16 vCPUs (Intel Xeon).", "Our DFT code, RPA@r²SCAN dielectric matrix at one q-point with its ground state (8 atoms, 2 k-points, 1,109 empty bands, 150 eV screening cutoff): 24 s on 16 vCPUs (Intel Xeon).", "Our DFT code, DD-RSH-CAM single point (8 atoms, 32 k-points): 21 s on 16 vCPUs (Intel Xeon).", "Our DFT code, DD-RSH-CAM's screened stand-in single point with band energies (8 atoms, 32 k-points, bands at 1 k-point): 41 s on 16 vCPUs (Intel Xeon).", "Our DFT code, r²SCAN single point, 2 runs (8 atoms): 6 s (36 k-points) and 13 s (144 k-points) on 4 vCPUs (AMD EPYC).", "Our DFT code, r²SCAN single point with band energies, 5 runs (8 atoms): from 7 s (36 k-points, bands at 15 k-points) to 17 s (5×5×5 k-mesh, bands at 4 k-points) on 4 vCPUs, summing to 57 s.", "Our DFT code, HSE06 single point with band energies (8 atoms, 32 k-points, bands at 1 k-point): 31 s on 16 vCPUs (AMD EPYC).", "Our DFT code, r²SCAN DFPT Γ-point phonons, permittivity and Born charges with their ground state (8 atoms, 54 k-points, further k-points of its own for the field's response): 28 s on 16 vCPUs (AMD EPYC).", "pydefect, finite-size charge corrections, 16 runs: 1 to 3 s each on 4 vCPUs (AMD EPYC), summing to 33 s.", "Its runs, timed or not, include those on the perfect crystal, and the semilocal search for the defect's structures."]}}